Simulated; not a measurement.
{"formula": "Zn9Mn3(PO4)8", "space_group": "P-1", "property": "orbital make-up of the electronic states", "method": {"name": "r²SCAN+U (U = 1.7 eV on Mn), with Löwdin's projections of the states", "program": "our DFT code", "known_error": "In our tests on eleven compounds of Cr to Ni, VASP's U, which acts on other orbitals than our DFT code's, gave the d states 1 to 9 points more of the valence edge, in one made the lowest empty state another band's, and moved the d states' centre up by up to 0.4 eV and the anion's p down by up to 0.6 in the five where those were compared, while another choice of orbitals often changes a share by 10 to 60% of itself."}, "notes": ["Our DFT code projects the states on free atoms' orbitals, made orthogonal by Löwdin's method, and our own script averages over energy, so counts and shares are approximate.", "A shell's centre is the mean energy of the middle 80% of its filled states, over all its element's atoms, and its marks are the means around their 10% and 90% points. Its count includes its share of the bonds, so a formally empty shell has one too.", "What a shell has below the lowest energy that is counted, as in the 2s bands of N, O and F, is left out, so its count can be short.", "In our tests against measurement (in arXiv:1505.05245 and arXiv:2007.11150), r²SCAN put the d states of Zn and Cd 1.6 to 3.2 eV too high.", "Energies are from the valence-band top, and states are counted down to −12 eV, or −17 for Zn 3d. A shell may have gaps between its marks, so its centre is a mean and needn't be a level. Weight in a distant band can pull a mark far out, and the centre too.", "The U lowers the filled states of the shell that it acts on and raises the empty ones, so these figures depend on its size.", "The shares of the highest filled and the lowest empty state are means over any states that are degenerate with them. Those within 0.3 eV can differ, since a flatter band nearby can outweigh that state.", "The remaining notes are on the crystal's structure and ground state.", "In our tests on oxides of divalent Mn or Ni, the gap in r²SCAN with a U was mostly too narrow, by up to 1.8 eV.", "r²SCAN+U can choose the wrong magnetic order, or give one to a crystal that really has none."], "caution": "Some of these results are doubtful; see the notes after them.", "values": {"filled_shells": {"Zn 3d": {"electrons_per_atom": 9.9, "centre_eV": -5.21, "lower_mark_eV": -6.7, "upper_mark_eV": -3.2}, "Mn 3d": {"electrons_per_atom": 5.2, "centre_eV": -2.01, "lower_mark_eV": -4.8, "upper_mark_eV": -0.2}, "P 3p": {"electrons_per_atom": 1.0, "centre_eV": -6.33, "lower_mark_eV": -7.7, "upper_mark_eV": -3.5}, "O 2p": {"electrons_per_atom": 5.2, "centre_eV": -4.19, "lower_mark_eV": -7.8, "upper_mark_eV": -1.6}}, "shares_within_0.3_eV_of_the_valence_band_top_percent": {"Mn 3d": 57, "O 2p": 36, "P 3p": 1, "the rest": 6}, "shares_within_0.3_eV_of_the_conduction_band_bottom_percent": {"O 2p": 4, "Mn 3d": 1, "the rest": 95}, "shares_of_the_highest_filled_state_percent": {"Mn 3d": 56, "O 2p": 37, "P 3p": 1, "Zn 3d": 1, "the rest": 5}, "shares_of_the_lowest_empty_state_percent": {"O 2p": 2, "the rest": 97}, "other_spins_edge_below_the_valence_band_top_eV": 0.02, "other_spins_edge_above_the_conduction_band_bottom_eV": 0.04, "top_and_bottom_have_opposite_spins": true}, "structure": {"cell": {"a": 5.054, "b": 11.42, "c": 11.435, "alpha": 97.07, "beta": 93.26, "gamma": 93.27}, "sites": [["Zn", "1a", 0, 0, 0], ["Zn", "2i", 0.0665, 0.2423, 0.8814], ["Zn", "2i", 0.0778, 0.7428, 0.3749], ["Zn", "2i", 0.4163, 0.1216, 0.2581], ["Zn", "2i", 0.422, 0.6237, 0.7565], ["Mn", "1e", 0.5, 0.5, 0], ["Mn", "1f", 0.5, 0, 0.5], ["Mn", "1g", 0, 0.5, 0.5], ["P", "2i", 0.0368, 0.0025, 0.7002], ["P", "2i", 0.0347, 0.5011, 0.1954], ["P", "2i", 0.4655, 0.3032, 0.4993], ["P", "2i", 0.4749, 0.8076, 0.9961], ["O", "2i", 0.0436, 0.1393, 0.7246], ["O", "2i", 0.0435, 0.6381, 0.219], ["O", "2i", 0.0632, 0.0519, 0.1909], ["O", "2i", 0.0685, 0.5518, 0.6955], ["O", "2i", 0.1621, 0.0431, 0.4029], ["O", "2i", 0.1602, 0.5452, 0.9085], ["O", "2i", 0.1828, 0.3286, 0.5338], ["O", "2i", 0.1958, 0.8364, 0.0338], ["O", "2i", 0.3179, 0.4667, 0.1704], ["O", "2i", 0.3184, 0.9688, 0.6719], ["O", "2i", 0.3237, 0.0894, 0.9619], ["O", "2i", 0.3389, 0.5928, 0.4553], ["O", "2i", 0.431, 0.8057, 0.4472], ["O", "2i", 0.4247, 0.3015, 0.9495], ["O", "2i", 0.4566, 0.2784, 0.3626], ["O", "2i", 0.4582, 0.78, 0.8597]], "relaxed_in": "r²SCAN+U (U = 1.7 eV on Mn)", "starting_structure": "a calculated one from the Materials Project"}, "ground_state": {"method": "r²SCAN+U", "program": "our DFT code", "energy_above_hull_meV_per_atom": 1, "magnetic_order": "ferrimagnetic", "kind_of_order_is_decided_in_this_method": false}, "notes_on_the_results": {"notes": ["The rest of the states lies in shells that aren't named, such as most elements' outer s, or in no orbital, as between the atoms. At the conduction-band bottom it is so large that the named shells are a poor description. Most metals' empty p shells aren't projected on, so their neighbours' counts and shares take in part of that weight.", "The remaining notes are on the crystal's structure and ground state.", "The magnetic order is undecided, since the lowest states are too close to rank with confidence."]}, "run_times": {"this_property": ["Our DFT code, r²SCAN+U single point with density of states (52 atoms, 45 k-points, 275-point k-mesh for the density of states, spin-polarised): 8.8 min on 16 vCPUs (AMD EPYC)."]}}